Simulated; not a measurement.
{"formula": "Pt6Cu5In", "space_group": "P2/m", "property": "electric field gradients and quadrupole couplings", "method": {"name": "r²SCAN", "program": "dft", "known_error": "These runs use's own PAW data, which differ from the ground state's."}, "notes": ["The gradients are for atoms at rest. Vzz is the tensor's principal value of largest size. A coupling is the size of eQVzz/h, for the isotope's tabulated quadrupole moment Q (Stone, IAEA, INDC(NDS)-0833, 2021). A site's number counts its element's sites in the structure's order.", "Spin–orbit coupling is left out, which can move the gradients at and beside Pt and In. In our tests it moved some heavy elements' by next to nothing, and Bi's in Bi₂Se₃ by over half."], "caution": "Some of these results are doubtful; see the notes after them.", "values": {"sites": {"Pt1": {"Vzz_1e21_V_per_m2": 9.93, "asymmetry": 0.05, "Vzz_axis": "at 56° to its shortest bond (to Cu)"}, "Pt2": {"Vzz_1e21_V_per_m2": 8.01, "asymmetry": 0.33, "Vzz_axis": "at 52° to its shortest bond (to Cu)"}, "Cu1": {"Vzz_1e21_V_per_m2": 1.99, "asymmetry": 0.56, "isotope": "63Cu", "quadrupole_coupling_size_MHz": 10.6, "highest_NQR_line_MHz": 5.57}, "Cu2": {"Vzz_1e21_V_per_m2": null}, "Cu3": {"Vzz_1e21_V_per_m2": 0.96, "asymmetry": 0.37, "isotope": "63Cu", "quadrupole_coupling_size_MHz": 5.13, "highest_NQR_line_MHz": 2.62}, "In": {"Vzz_1e21_V_per_m2": -5.38, "asymmetry": 0.12, "isotope": "115In", "quadrupole_coupling_size_MHz": 100, "highest_NQR_line_MHz": 16.7}}}, "structure": {"cell": {"a": 4.561, "b": 5.614, "c": 6.646, "beta": 95.3}, "sites": [["Pt", "2i", 0, 0.2419, 0], ["Pt", "4o", 0.3251, 0.2457, 0.6586], ["Cu", "1d", 0.5, 0, 0], ["Cu", "2m", 0.173, 0, 0.3286], ["Cu", "2n", 0.1642, 0.5, 0.3365], ["In", "1e", 0.5, 0.5, 0]], "relaxed_in": "r²SCAN", "starting_structure": "a calculated one from the Alexandria database"}, "ground_state": {"method": "r²SCAN", "program": "dft", "energy_above_hull_meV_per_atom": 19, "magnetic_order": "none"}, "notes_on_the_results": {"notes": ["In 10²¹ V/m², Vzz comes out as −0.42 (asymmetry 0.04) at Cu2. That isn't given as a value, since it changes much with the k-points.", "At Pt2, a coarser mesh of k-points changes the gradient by 5%.", "By Löwdin's projections in the DFT code, Pt1's d orbitals hold 9.16 electrons, and dxy + dx²−y² − (dxz + dyz)/2 − dz² is −0.09, with z along the axis of Vzz; Pt2's d orbitals hold 9.17 electrons, and dxy + dx²−y² − (dxz + dyz)/2 − dz² is −0.10, with z along the axis of Vzz. These counts move charge from anions to cations, so they compare only between sites with like neighbours, and to about 0.03 electron. A positive imbalance makes Vzz more positive, but uneven p orbitals, which aren't counted, often outweigh it.", "The gradient at Pt1 and Pt2 is what is left of large parts that cancel.", "At Cu1, Cu3 and In, a coarser mesh of k-points may change the gradient by up to a quarter, or by 0.04 × 10²¹ V/m² where it is small.", "We haven't compared a gradient at Pt1 and Pt2 with measurement, so the known error doesn't cover it."]}, "run_times": {"this_property": ["r²SCAN single point with electric field gradients (12 atoms, 1,056 k-points): 2.0 min on 16 vCPUs (Intel Xeon).", "r²SCAN single point with electric field gradients on a coarser k-mesh as a check (12 atoms, 540 k-points): 64 s on 4 vCPUs (Intel Xeon).", "r²SCAN single point (12 atoms, 540 k-points): 44 s on 16 vCPUs (AMD EPYC).", "Together these used 47 vCPU-minutes."]}}